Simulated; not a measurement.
{"formula": "BeZnSn2As4", "space_group": "I-4", "property": "refractive index and optical absorption", "method": {"name": "r²SCAN by independent particles, moved to HSE06's gap, without excitons, local fields, phonons or spin–orbit coupling", "program": "dft", "known_error": "In our tests on 54 crystals with direct gaps over 1.2 eV, it missed the refractive index measured below the gap by 3% on average, while Abbe numbers were about a quarter too high, and absorption near the edge was often only half the measured."}, "notes": ["The onsets share the error of HSE06's gap. In our tests on 150 semiconductors to which it gave 1 to 4 eV, HSE06 missed the measured gap by 0.3 eV on average, and was up to about 1 eV too narrow in ionic ones.", "The remaining notes are on the crystal's structure and ground state.", "With spin–orbit coupling a gap in r²SCAN is usually too narrow, so it needn't be nearer the real one than the gap without."], "caution": "Some of these results are doubtful; see the notes after them.", "values": {"refractive_index_at_long_wavelengths": 3.4, "electronic_permittivity": 11.5, "refractive_index_at_589_nm": 4.16, "refractive_index_at_589_nm_by_polarisation": {"across c": 4.19, "along c": 4.1}, "birefringence_at_long_wavelengths": 0.087, "birefringence_at_589_nm": 0.094, "abbe_number": null, "onset_of_direct_absorption_at_1_per_μm_eV": 1.25, "onset_above_band_gap_eV": 0.09, "onset_of_direct_absorption_at_10_per_μm_eV": 2.17, "direct_absorption_at_589_nm_per_μm": 8.4, "efficiency_of_an_ideal_solar_cell_0.5_μm_thick_by_direct_absorption_percent": 30.1}, "structure": {"cell": {"a": 5.73, "c": 11.554}, "sites": [["Be", "2a", 0, 0, 0], ["Zn", "2c", 0, 0.5, 0.25], ["Sn", "2b", 0, 0, 0.5], ["Sn", "2d", 0, 0.5, 0.75], ["As", "8g", 0.2119, 0.2363, 0.1197]], "relaxed_in": "r²SCAN", "starting_structure": "a calculated one from the Open Quantum Materials Database"}, "ground_state": {"method": "r²SCAN", "program": "dft", "energy_above_hull_meV_per_atom": 5, "magnetic_order": "none"}, "notes_on_the_results": {"notes": ["Every transition is moved up by 0.36 eV, which makes the least direct gap 1.15 eV, as in HSE06. That is also its band gap.", "The transition across r²SCAN's least direct gap, at Γ, is allowed: its Kane energy 2|p|²/m is 8.5 eV, as a mean over polarisations (13 across c and 0.00 along c). That is summed over the 2 transitions within about 0.03 eV of the lowest. Another strong transition lies only 0.11 eV higher, and isn't counted.", "Some polarisation reaches 1 per μm at 1.20 eV, and at 1.31 eV all of them do, a spread of 0.11 eV. By axis, it is first reached at 1.20 eV across c and 1.31 eV along c.", "Up to 8 eV, the mean ε₂, smoothed, has peaks of 12 at 2.6 eV and 18 at 4.4 eV.", "Light of 589 nm lies above the direct gap, so the index there is the real part of a complex one, which we haven't tested and which can change fast with the wavelength. The mean index rises by 0.2086 from 656 to 486 nm, for an Abbe number of 15.2, which doesn't count, since the crystal absorbs at or near those wavelengths.", "Sunlight (AM1.5G) offers 42.3 mA/cm² above the band gap of 1.15 eV, of which a film 500 nm thick on a mirror, with no reflection at its front, absorbs 38.1. With only the radiative loss of a perfect absorber with that gap, a film's efficiency would be 30.1%.", "Spin–orbit coupling, which is left out, narrows the least direct gap by 0.12 eV, and may move the onsets by as much.", "The remaining notes are on the crystal's structure and ground state.", "At its size, the gap in r²SCAN is typically 20 to 40% too narrow, by our tests, and can be under half the real one."]}, "run_times": {"this_property": ["HSE06 single point with band energies (8 atoms, 75 k-points, bands at 2 k-points): 55 s on 16 vCPUs (AMD EPYC).", "r²SCAN single point with independent-particle optics, 2 runs (8 atoms, 200 k-points): 22 s (1 k-point for the optics, 13 empty bands) and 5.9 min (36 empty bands) on 4 vCPUs (AMD EPYC).", "Together these used 40 vCPU-minutes."]}}